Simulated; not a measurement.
{"formula": "CaInNbO5", "space_group": "C2/c", "property": "Seebeck coefficient against doping and temperature", "of": {"carriers": "holes"}, "method": {"name": "Boltzmann equation at a constant relaxation time, on HSE06's bands with spin–orbit coupling, as our own script fitted them to its levels and r²SCAN's", "program": "The DFT code and BoltzTraP2 26.3.1", "known_error": "In our only tests with gaps over 1 eV in r²SCAN, on three oxides and TiCoSb, whose gaps reach 2.2 eV, it fell short of all 14 measured coefficients, typically by a third."}, "notes": ["BoltzTraP2 interpolated the bands from 195 k-points that symmetry leaves distinct, and misses further points near the edges by about 3 meV.", "Each mass is that of one parabolic band with as many holes and the same conductivity or Seebeck coefficient.", "While one sign of carrier conducts, the coefficient depends on how the relaxation time changes with energy, and not on its length. The second set of values has scattering in proportion to the density of states, which in doped crystals missed measurements by more, nearly always falling short, and sometimes had the wrong sign.", "Doping only moves the Fermi level in the static crystal's bands, which is crude at 10²¹ per cm³. Phonon drag and polarons are left out, and whether the crystal can be so doped or so heated isn't calculated.", "The remaining notes are on the crystal's structure and ground state.", "In a wide-gap oxide of Ti, V, Nb, Ta, Mo or W, the gap in r²SCAN is typically 0 to 15% below the measured edge of absorption, by our tests."], "caution": "Some of these results are doubtful; see the notes after them.", "values": {"net_doping_per_cm3": [1e+18, 1e+19, 1e+20, 1e+21], "seebeck_coefficient_microvolt_per_K": {"300 K": [734, 535, 337, 140], "600 K": [780, 581, 382, 181], "900 K": [802, 604, 405, 204]}, "seebeck_coefficient_with_scattering_by_density_of_states_microvolt_per_K": {"300 K": [726, 528, 330, 135], "600 K": [775, 577, 378, 178], "900 K": [804, 606, 408, 208]}, "seebeck_coefficient_by_axis_microvolt_per_K": {"best conducting": {"300 K": [723, 525, 326, 127], "600 K": [763, 565, 366, 166], "900 K": [797, 599, 401, 213]}, "second": {"300 K": [751, 552, 354, 159], "600 K": [799, 601, 402, 196], "900 K": [806, 607, 407, 190]}, "third": {"300 K": [812, 614, 420, 246], "600 K": [866, 668, 469, 259], "900 K": [871, 673, 474, 268]}}, "conductivity_over_relaxation_time_1e18_per_ohm_m_s": {"300 K": [0.0067, 0.067, 0.67, 6.6], "600 K": [0.0061, 0.061, 0.61, 5.9], "900 K": [0.0054, 0.054, 0.54, 5.1]}, "conductivity_over_relaxation_time_by_axis_1e18_per_ohm_m_s": {"best conducting": {"300 K": [0.013, 0.13, 1.3, 12], "600 K": [0.01, 0.1, 1.0, 9.7], "900 K": [0.0086, 0.086, 0.86, 8.2]}, "second": {"300 K": [0.0072, 0.072, 0.73, 7.7], "600 K": [0.0077, 0.077, 0.77, 7.8], "900 K": [0.0073, 0.073, 0.72, 6.8]}, "third": {"300 K": [0.00013, 0.0013, 0.014, 0.17], "600 K": [0.00026, 0.0027, 0.027, 0.32], "900 K": [0.00033, 0.0033, 0.033, 0.36]}}, "fermi_level_below_the_valence_band_top_eV": {"300 K": [-0.17, -0.11, -0.05, 0.03], "600 K": [-0.37, -0.25, -0.13, 0.0], "900 K": [-0.59, -0.41, -0.23, -0.04]}, "conductivity_mass_in_electron_masses": {"300 K": [4.2, 4.2, 4.2, 4.3], "600 K": [4.6, 4.6, 4.6, 4.8], "900 K": [5.2, 5.2, 5.2, 5.5]}, "seebeck_mass_in_electron_masses": {"300 K": [6.4, 6.4, 6.3, 5.5], "600 K": [4.6, 4.6, 4.5, 4.1], "900 K": [3.6, 3.6, 3.6, 3.3]}, "highest_power_factor_over_relaxation_time_1e10_W_per_m_K2_s": {"300 K": 13, "600 K": 19, "900 K": 21}, "doping_at_that_power_factor_per_cm3": {"300 K": 7e+20, "600 K": 9e+20, "900 K": 1e+21}, "seebeck_coefficient_at_that_power_factor_microvolt_per_K": {"300 K": 172, "600 K": 188, "900 K": 204}, "gap_of_these_bands_eV": 4.27}, "structure": {"cell": {"a": 7.721, "b": 9.15, "c": 7.783, "beta": 118.81}, "sites": [["Ca", "4e", 0, 0.3047, 0.25], ["In", "4e", 0, 0.663, 0.25], ["Nb", "4a", 0, 0, 0], ["O", "4e", 0, 0.0415, 0.25], ["O", "8f", 0.0144, 0.2178, 0.5366], ["O", "8f", 0.2092, 0.498, 0.8632]], "relaxed_in": "r²SCAN", "starting_structure": "a guess, made by putting other elements into a known structure and scaling its cell"}, "ground_state": {"method": "r²SCAN", "program": "dft", "energy_above_hull_meV_per_atom": 144, "magnetic_order": "none"}, "notes_on_the_results": {"notes": ["The bands are r²SCAN's, corrected by a fit to HSE06's own levels at 39 k-points. Near the edges the fit misses a point that is left out of it by about 2 meV, on average.", "The bands have a gap of 4.27 eV, against a gap of 3.18 eV in r²SCAN with spin–orbit coupling.", "Within 0.3 eV of their top, the valence bands have maxima at the zone-boundary point k = (0.5, 0.5, 0) (one valley). Here k is in the reciprocal axes of the conventional cell. Valleys with a barrier of under 15 meV between them count as one.", "The values without an axis are for grains of all orientations side by side. In so low a symmetry the axes are the conductivity's principal ones, which are found anew at each doping and temperature. It can conduct under 5% as well along the third as it does at best, so the coefficient there is of little use.", "The highest power factor is sought among the dopings of 10¹⁷ to 10²¹ per cm³ that give the coefficient the carriers' own sign, and leave the Fermi level within 0.5 eV of the gap. At 900 K it is still rising at one of those limits.", "The remaining notes are on the crystal's structure and ground state.", "The crystal's relaxation moved far from the starting structure."]}, "run_times": {"this_property": ["r²SCAN+SOC single point with band energies, 5 runs (16 atoms, 36 k-points): from 11 s (bands at 9 k-points) to 52 s (bands at 96 k-points) on 16 vCPUs (Intel Xeon), summing to 2.8 min.", "Gaussian-process model of a hybrid's correction to the bands, 3 runs: 1 s each on 4 vCPUs (AMD EPYC), summing to 3 s.", "HSE06+SOC single point with band energies, 2 runs (16 atoms, 20 k-points, light settings): 3.2 min (bands at 18 k-points) and 3.8 min (bands at 12 k-points) on 16 vCPUs (Intel Xeon).", "BoltzTraP2, band interpolation and Boltzmann transport (16 atoms, 14 bands, 195 irreducible k-points): 5 s on 4 vCPUs (AMD EPYC).", "BoltzTraP2, band interpolation and search for valleys (16 atoms, 14 bands, 195 irreducible k-points): 2 s on 4 vCPUs (AMD EPYC).", "Together these used 2.6 vCPU-hours."]}}